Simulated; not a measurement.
{"formula": "PdSbTe", "space_group": "P2_13", "property": "Raman spectrum", "method": {"name": "harmonic modes at Γ, from force constants by perturbation theory in r²SCAN", "program": "The DFT code, with our own scripts for the modes and their symmetries", "known_error": "In our tests on 8 metals, half of 23 measured Raman lines were met within 2.1%, but three were 13 to 15% off."}, "notes": ["Only a few kinds of bond are examined in naming a mode's motion, so it may also stretch others.", "The lines' areas aren't calculated.", "The k-points can move a metal's low modes far: in our tests a denser mesh raised one by half in one metal, and made a large imaginary one real in another.", "The values leave out spin–orbit coupling."], "caution": "Some of these results are doubtful; see the notes after them.", "values": {"lines_allowed_by_symmetry": 14, "strongest_line_cm-1": null, "strongest_line_percent_of_area": null, "strongest_line_efficiency_1e-9_per_cm_per_sr": null, "total_efficiency_1e-9_per_cm_per_sr": null, "lines": [{"frequency_cm-1": 63, "symmetry": "T", "kinetic_energy_and_motion": "Te 40%, Sb 39%, Pd 21%"}, {"frequency_cm-1": 69, "symmetry": "A", "kinetic_energy_and_motion": "Sb 45%, Te 43%"}, {"frequency_cm-1": 80, "symmetry": "E", "kinetic_energy_and_motion": "Pd 39%, Sb 34%, Te 27%"}, {"frequency_cm-1": 99, "symmetry": "T", "kinetic_energy_and_motion": "Pd 40%, Sb 31%, Te 29%"}, {"frequency_cm-1": 113, "symmetry": "E", "kinetic_energy_and_motion": "Te 61%, Sb 38%"}, {"frequency_cm-1": 114, "symmetry": "T", "kinetic_energy_and_motion": "Te 61%, Sb 37%"}, {"frequency_cm-1": 137, "symmetry": "A", "kinetic_energy_and_motion": "Pd 87%"}, {"frequency_cm-1": 140, "symmetry": "T", "kinetic_energy_and_motion": "Pd 88%; stretches Pd–Te and Pd–Sb"}, {"frequency_cm-1": 141, "symmetry": "T", "kinetic_energy_and_motion": "Te 57%, Sb 35%; stretches Pd–Te"}, {"frequency_cm-1": 144, "symmetry": "A", "kinetic_energy_and_motion": "Sb 52%, Te 48%"}, {"frequency_cm-1": 155, "symmetry": "T", "kinetic_energy_and_motion": "Te 50%, Sb 43%"}, {"frequency_cm-1": 163, "symmetry": "T", "kinetic_energy_and_motion": "Pd 47%, Sb 46%; stretches Pd–Sb"}, {"frequency_cm-1": 163, "symmetry": "E", "kinetic_energy_and_motion": "Pd 60%, Sb 28%; stretches Pd–Sb and Pd–Te"}, {"frequency_cm-1": 171, "symmetry": "T", "kinetic_energy_and_motion": "Pd 57%, Sb 32%; stretches Pd–Sb and Pd–Te"}], "optical_modes_by_where_symmetry_allows_them": {"Raman": "3A + 3E", "Raman and infrared": "8T"}}, "structure": {"cell": {"a": 6.61}, "sites": [["Pd", "4a", 0.2453, 0.2453, 0.2453], ["Sb", "4a", 0.6239, 0.6239, 0.6239], ["Te", "4a", 0.8753, 0.8753, 0.8753]], "relaxed_in": "r²SCAN", "starting_structure": "a measured one from the Crystallography Open Database"}, "ground_state": {"method": "r²SCAN", "program": "dft", "energy_above_hull_meV_per_atom": 0, "magnetic_order": "none"}, "notes_on_the_results": {"notes": ["In r²SCAN the crystal has no gap, so any laser would be in resonance.", "A separate calculation of its harmonic spectrum, by frozen waves, found no imaginary mode at its own wavevectors."]}, "run_times": {"this_property": ["r²SCAN DFPT Γ-point phonons with their ground state (12 atoms, 432 k-points): 19 min on 16 vCPUs (AMD EPYC)."]}}